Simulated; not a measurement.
{"formula": "Sc2Zr3Fe2", "space_group": "C2/m", "property": "phonon spectrum", "method": {"name": "harmonic phonons by finite displacements in r²SCAN", "program": "The DFT code for the forces and phonopy 4.13 for the interpolation, with our own scripts for the force constants and sums", "known_error": "In our tests on crystals that r²SCAN makes magnetic metals, the highest optical frequency at Γ, without any longitudinal shift, was typically 4% from the measured one and at worst 19% (12 crystals), but it gave a stable ferromagnet (hcp Co) a large imaginary mode in two programs."}, "notes": ["The force constants are from frozen waves at 6 distinct wavevectors, on a superlattice that is at least 6 Å across.", "The electrons are smeared by 0.15 eV, which weakens any anomaly that comes from the Fermi surface.", "On a superlattice under 10 Å across the displacements may be off by 5% or more, since it has few of the long waves on which they rest.", "The sums over the modes are given whether or not the crystal survives to each temperature, and leave out anharmonicity, thermal expansion, the electrons' part and the spins' part.", "The k-points can move a metal's low modes far: in our tests a denser mesh raised one by half in one metal, and made a large imaginary one real in another.", "An instability that the Fermi surface causes between the calculated wavevectors could be missed, as could a weak one to a uniform strain.", "The Debye temperature is that of a Debye spectrum with the same mean frequency, and can lie far from the usual one, which rests on the sound waves.", "The dispersion's lines are in the reciprocal axes of the conventional cell, and run from Γ up to the wave that doubles the primitive cell. A point with * is interpolated, which is least sure for the lowest branches, and can make a real mode imaginary. On a superlattice under 10 Å across, a low mode with * can be off by half or more, as one was in our test of HfVGe.", "Wavevectors q are in the reciprocal axes of the conventional cell.", "The remaining notes are on the crystal's structure and ground state.", "r²SCAN puts the magnetic metals Cr, Fe and Co too low in energy beside many of their compounds, so one that has been made can seem unstable, most of all where that element is among its competing phases.", "r²SCAN can give a metal moments that are too large, or that the real one lacks, and can choose the wrong order."], "structure": {"cell": {"a": 11.112, "b": 3.378, "c": 8.289, "beta": 116.66}, "sites": [["Sc", "4i", 0.3424, 0, 0.1877], ["Zr", "2a", 0, 0, 0], ["Zr", "4i", 0.1162, 0, 0.4363], ["Fe", "4i", 0.3253, 0, 0.7609]], "relaxed_in": "r²SCAN", "starting_structure": "a calculated one from the Alexandria database"}, "values": {"has_imaginary_modes": false, "highest_frequency_cm-1": 228, "optical_frequencies_at_gamma_cm-1": [94, 97, 115, 121, 136, 139, 149, 163, 172, 180, 187, 194, 194, 199, 211, 212, 214, 228], "frequencies_at_zone_boundary_cm-1": {"q = (1, 0, 1/2)": [42, 67, 77, 98, 101, 111, 121, 124, 128, 130, 152, 162, 174, 181, 194, 199, 206, 210, 217, 218, 219], "q = (0, 0, 1/2)": [51, 54, 60, 63, 98, 99, 110, 119, 138, 154, 168, 170, 174, 184, 193, 201, 208, 209, 211, 213, 223], "q = (1, 0, 0)": [70, 76, 80, 86, 90, 93, 123, 127, 130, 137, 150, 154, 167, 180, 194, 201, 206, 207, 213, 217, 228], "q = (1/2, 1/2, 1/2)": [85, 98, 108, 116, 127, 133, 133, 145, 149, 167, 169, 170, 174, 182, 188, 194, 200, 206, 211, 226, 226], "q = (1/2, 1/2, 0)": [93, 96, 106, 116, 121, 128, 142, 150, 161, 164, 166, 170, 181, 183, 185, 186, 193, 203, 211, 223, 227]}, "dispersion_cm-1": {"(ζ, 0, 0)": {"ζ = 0": [0, 0, 0, 94, 97, 115, 121, 136, 139, 149, 163, 172, 180, 187, 194, 194, 199, 211, 212, 214, 228], "ζ = 1/4*": [18, 24, 38, 92, 98, 118, 118, 131, 140, 149, 160, 166, 179, 185, 193, 200, 202, 210, 212, 214, 227], "ζ = 1/2*": [37, 48, 69, 88, 99, 114, 122, 123, 132, 146, 153, 159, 178, 182, 194, 202, 204, 211, 211, 215, 227], "ζ = 3/4*": [57, 67, 82, 85, 92, 106, 123, 126, 129, 134, 153, 154, 171, 183, 195, 197, 208, 208, 212, 217, 228], "ζ = 1": [70, 76, 80, 86, 90, 93, 123, 127, 130, 137, 150, 154, 167, 180, 194, 201, 206, 207, 213, 217, 228]}, "(0, ζ, 0)": {"ζ = 0": [0, 0, 0, 94, 97, 115, 121, 136, 139, 149, 163, 172, 180, 187, 194, 194, 199, 211, 212, 214, 228], "ζ = 1/4*": [63, 66, 98, 107, 113, 127, 135, 143, 153, 156, 166, 169, 178, 183, 183, 187, 199, 201, 216, 222, 222], "ζ = 1/2*": [89, 97, 106, 112, 127, 134, 141, 148, 158, 162, 165, 171, 175, 183, 187, 190, 197, 200, 213, 222, 227], "ζ = 3/4*": [80, 85, 98, 102, 108, 113, 123, 131, 142, 160, 164, 168, 180, 181, 188, 197, 199, 204, 210, 216, 224], "ζ = 1": [70, 76, 80, 86, 90, 93, 123, 127, 130, 137, 150, 154, 167, 180, 194, 201, 206, 207, 213, 217, 228]}, "(0, 0, ζ)": {"ζ = 0": [0, 0, 0, 94, 97, 115, 121, 136, 139, 149, 163, 172, 180, 187, 194, 194, 199, 211, 212, 214, 228], "ζ = 1/8*": [13, 16, 24, 92, 92, 114, 120, 136, 144, 150, 164, 165, 180, 187, 193, 198, 201, 211, 212, 214, 227], "ζ = 1/4*": [27, 31, 47, 83, 85, 112, 116, 136, 148, 151, 154, 166, 179, 186, 192, 199, 206, 211, 212, 213, 225], "ζ = 3/8*": [40, 47, 61, 75, 82, 111, 111, 129, 138, 153, 163, 167, 178, 185, 193, 200, 208, 209, 212, 213, 223], "ζ = 1/2": [51, 54, 60, 63, 98, 99, 110, 119, 138, 154, 168, 170, 174, 184, 193, 201, 208, 209, 211, 213, 223]}}, "density_of_states": {"bin_width_cm-1": 20, "percent_of_modes": [0, 1, 2, 4, 8, 9, 11, 12, 13, 17, 14, 7]}, "mean_frequency_cm-1": 156, "mean_frequency_by_element_cm-1": {"Sc": 171, "Zr": 140, "Fe": 163}, "debye_temperature_of_the_mean_frequency_K": 299, "widest_gap_cm-1": 0, "zero_point_energy_meV_per_atom": 28.9, "vibrational_free_energy_meV_per_atom": {"50 K": 28, "100 K": 25, "200 K": 6, "298 K": -25, "600 K": -162, "1000 K": -402}, "vibrational_entropy_J_per_K_mol_atoms": {"50 K": 3.0, "100 K": 11.3, "200 K": 25.0, "298 K": 34.3, "600 K": 51.2, "1000 K": 63.9}, "isochoric_heat_capacity_J_per_K_mol_atoms": {"50 K": 7.0, "100 K": 16.6, "200 K": 22.3, "298 K": 23.7, "600 K": 24.6, "1000 K": 24.8}, "isochoric_specific_heat_at_298_K_J_per_g_K": 0.349, "mean_on_site_force_constant_N_per_m": {"Sc": 82, "Zr": 117, "Fe": 95}, "rms_displacement_along_one_axis_at_298_K_Å": {"Sc": 0.094, "Zr": 0.087, "Fe": 0.096}, "rms_displacement_along_one_axis_at_0_K_Å": {"Sc": 0.049, "Zr": 0.039, "Fe": 0.047}, "rms_displacement_by_axis_at_298_K_Å": {"Sc": {"a": 0.093, "b": 0.09, "c": 0.097}, "Zr": {"a": 0.087, "b": 0.083, "c": 0.088}, "Fe": {"a": 0.102, "b": 0.086, "c": 0.096}}}, "ground_state": {"method": "r²SCAN", "program": "dft", "energy_above_hull_meV_per_atom": 109, "magnetic_order": "antiferromagnetic"}, "notes_on_the_results": {"notes": ["The zone's boundary is listed only where a wave doubles the cell. The softest mode there has 62% of its kinetic energy on Zr and 38% on Fe.", "The spectrum has no gap wider than 6 cm⁻¹.", "The forces are those of its calculated antiferromagnetic order at 0 K."]}, "run_times": {"this_property": ["r²SCAN single point, 65 runs (spin-polarised): from 93 s (7 atoms, 768 k-points) to 13 min (14 atoms, 384 k-points) on 16 vCPUs, summing to 6.4 h.", "phonopy, phonon spectrum and thermal properties from given force constants (7 atoms): 2 s on 4 vCPUs (AMD EPYC).", "phonopy, phonon density of states from given force constants (7 atoms): 1 s on 4 vCPUs (AMD EPYC).", "phonopy, phonon dispersion from given force constants (7 atoms): 1 s on 4 vCPUs (AMD EPYC).", "Together these used 102 vCPU-hours."]}}